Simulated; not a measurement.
{"formula": "MgPtNbO6", "space_group": "P4_2nm", "property": "orbital make-up of the electronic states", "method": {"name": "r²SCAN, with Löwdin's projections of the states", "program": "our DFT code", "known_error": "In our tests on 61 crystals, our DFT code and VASP agreed within 0.05 eV on a centre and 1 point on a share nine times in ten, but another choice of orbitals often changes a share by 10 to 60% of itself, and typically moves a centre by 0.1 eV, or by 0.3 for an early metal's d and 0.7 for a metal's p."}, "notes": ["Our DFT code projects the states on free atoms' orbitals, made orthogonal by Löwdin's method, and our own script averages over energy, so counts and shares are approximate.", "A shell's centre is the mean energy of the middle 80% of its filled states, over all its element's atoms, and its marks are the means around their 10% and 90% points. Its count includes its share of the bonds, so a formally empty shell has one too.", "What a shell has below the lowest energy that is counted, as in the 2s bands of N, O and F, is left out, so its count can be short.", "Energies are from the Fermi level, and states are counted down to −12 eV. A shell may have gaps between its marks, so its centre is a mean and needn't be a level. Weight in a distant band can pull a mark far out, and the centre too.", "Densities of states are of both spins, and are converged to about 5%, except beside narrow peaks and in dips. Those at the Fermi level are averaged over about 0.1 eV, so beside a steep edge they take in its tail.", "The rest of the states lies in shells that aren't named, such as most elements' outer s, or in no orbital, as between the atoms. Most metals' empty p shells aren't projected on, so their neighbours' counts and shares take in part of that weight.", "These states are calculated without spin–orbit coupling, which would split Pt 5d.", "The remaining notes are on the crystal's structure and ground state.", "Without a U, r²SCAN can turn an insulating oxide or halide with moments into a metal.", "r²SCAN can give a metal moments that are too large, or that the real one lacks, and can choose the wrong order."], "values": {"filled_shells": {"Pt 5d": {"electrons_per_atom": 7.3, "centre_eV": -4.37, "lower_mark_eV": -6.9, "upper_mark_eV": -0.5}, "Nb 4d": {"electrons_per_atom": 2.5, "centre_eV": -4.24, "lower_mark_eV": -6.8, "upper_mark_eV": -1.7}, "O 2p": {"electrons_per_atom": 4.9, "centre_eV": -3.17, "lower_mark_eV": -6.2, "upper_mark_eV": -0.9}}, "states_at_the_fermi_level_per_eV_per_atom": 0.27, "mean_states_per_eV_per_atom_in_ranges_from_the_fermi_level": {"−1.5 to 0 eV": 0.58, "−0.3 to 0 eV": 0.34, "0 to 0.3 eV": 0.28, "0 to 1.5 eV": 0.074}, "shares_at_the_fermi_level_percent": {"O 2p": 64, "Pt 5d": 31, "Nb 4d": 3, "the rest": 2}, "states_at_the_fermi_level_per_eV_per_atom_of_its_element": {"Pt 5d": 0.77, "Nb 4d": 0.073, "O 2p": 0.26}}, "structure": {"cell": {"a": 4.67, "c": 9.23}, "sites": [["Mg", "2a", 0, 0, 0], ["Pt", "2a", 0, 0, 0.3314], ["Nb", "2a", 0, 0, 0.6702], ["O", "4c", 0.1879, 0.1879, 0.4991], ["O", "4c", 0.1973, 0.1973, 0.1715], ["O", "4c", 0.2041, 0.2041, 0.8237]], "relaxed_in": "r²SCAN", "starting_structure": "a calculated one from the Alexandria database"}, "ground_state": {"method": "r²SCAN", "program": "our DFT code", "energy_above_hull_meV_per_atom": 88, "magnetic_order": "ferromagnetic"}, "notes_on_the_results": {"notes": ["Within 1.5 eV of the Fermi level the density of states, per eV and atom and averaged over about 0.1 eV, is highest (0.88) at the lower end of that range. Within 1.5 eV of the Fermi level it is lowest (0.000) at +1.15 eV.", "The remaining notes are on the crystal's structure and ground state.", "Spin–orbit coupling takes the ground state's density of states at the Fermi level from 0.27 to 0.48 per eV per atom.", "Spin–orbit coupling takes the ground state's largest spin moment from 0.28 to 0.19 μB."]}, "run_times": {"this_property": ["Our DFT code, r²SCAN single point with density of states (18 atoms, 256 k-points, 1,372-point k-mesh for the density of states, spin-polarised): 75 s on 16 vCPUs (AMD EPYC)."]}}